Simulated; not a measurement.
{"formula": "CuZnAuF6", "space_group": "C2/c", "property": "band gap", "method": {"name": "HSE06, without phonons or spin–orbit coupling, but for the values that name the coupling", "program": "dft", "known_error": "In our tests on 44 magnetic insulators of 3d metals, HSE06 missed the measured gap, mostly an edge of absorption, by 0.7 eV on average, and was usually too wide."}, "notes": ["Whether the gap is direct is judged in the zone of the magnetic cell, which is twice as large as the crystal's primitive cell and folds its bands.", "Excitations within a partly filled d shell can absorb light far below this gap.", "That is with the moments along c, and is only an estimate, since a magnet's band edges may be other states in the two methods.", "The remaining notes are on the crystal's structure and ground state.", "r²SCAN can choose the wrong magnetic order, or give one to a crystal that really has none."], "caution": "The crystal's structure or ground state is in some doubt; see the notes after the results.", "values": {"band_gap_eV": 2.91, "gap_type": "indirect, but nearly direct", "least_direct_gap_eV": 2.92, "band_gap_with_spin_orbit_eV": 2.89, "sizes_of_the_largest_moments_within_atomic_spheres_μB": {"Cu": 0.81, "Au": 0.61}}, "structure": {"cell": {"a": 5.656, "b": 8.712, "c": 9.724, "beta": 95.74}, "sites": [["Cu", "4e", 0, 0.3284, 0.25], ["Zn", "4e", 0, 0.6639, 0.25], ["Au", "4a", 0, 0, 0], ["F", "8f", 0.1078, 0.4883, 0.1415], ["F", "8f", 0.1301, 0.1796, 0.6275], ["F", "8f", 0.1527, 0.1737, 0.1471]], "relaxed_in": "r²SCAN", "starting_structure": "a calculated one from the Alexandria database"}, "ground_state": {"method": "r²SCAN", "program": "dft", "energy_above_hull_meV_per_atom": 81, "band_gap_eV": 1.12, "band_gap_with_spin_orbit_eV": 1.11, "magnetic_order": "antiferromagnetic"}, "notes_on_the_results": {"notes": ["The gap with spin–orbit coupling is HSE06's, less the 0.02 eV that the coupling takes from the gap in r²SCAN on this structure.", "The remaining notes are on the crystal's structure and ground state.", "The crystal's relaxation began in space group P-31c with 18 atoms in the primitive cell, and didn't keep that symmetry.", "Against the structure on which the magnetic orders were first compared, the lowest one's relaxation strains the crystal by up to 9.7% and shifts atoms by up to 0.33 Å."]}, "run_times": {"this_property": ["HSE06 single point with band energies (36 atoms, 16 k-points, bands at 4 k-points, spin-polarised): 53 s on 32 vCPUs (AMD EPYC)."]}}